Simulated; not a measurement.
{"guest": "Pd", "face": "RuAl(100)", "about": "Pd in place of Al, from the face inwards. That bears on whether it gathers at the face of a growing film of RuAl, or is buried in it. The face was cut from the crystal with a = 2.99 Å, with Al outermost.", "method": "Plane-wave PAW DFT in VASP 6.6.1, with its usual datasets at 450 eV. rev-vdW-DF2 made the structures, from the proposals of the learned potential PET-MAD. RPBE, BEEF-vdW and r²SCAN+rVV10 are single points on those, with all lengths scaled to each one's own lattice. The face is an ideal one, in a small cell with no other defect, and energies are electronic unless they say otherwise. The slab is Al40Ru32, 11.8 Å thick with its lowest 24 atoms held, in a cell of 0.72 nm² by 25.5 Å. Its k-mesh is 3×3 for structures and 4×4 shifted for energies, which are extrapolated from a Gaussian smearing of 0.2 eV, and have a dipole correction. The slab's runs have no spin, and each state was tested for a magnet from one start in rev-vdW-DF2. Against rev-vdW-DF2's, lengths are +1.0% in RPBE, +0.6% in BEEF-vdW, -0.4% in r²SCAN+rVV10. The guest is counted from solid Pd, and the atom that it replaces from solid Al, which needn't be in equilibrium with this compound.", "search": "One Al atom was replaced in each of 3 of its planes. At each site, PET-MAD relaxed 32 starts up to 1.5 Å off the site, and DFT the lowest one or two that stayed within 2.4 Å of it and left the other atoms on theirs. Any structure in which whole planes of the film had slid was set aside, even if lower, since these values are for the unfaulted film. The guest may be lower between the atoms, on top of the face, or where a neighbour has filled the site, none of which is sought here, and nor is any barrier.", "known_errors": ["Our check against measurements, mostly quoted ones, had only lone atoms in pure metals, with no halogen and only two on a lattice site. It added the interstitials' zero-point energies. For the deepest H's energy against the enthalpy of solution in the bulk, in 14 cases (H), rev-vdW-DF2 was off by a mean 0.11 eV (24% of their mean size), and by 21% in the changes between them, which met our mark. The first figure is 42% in RPBE, 52% in BEEF-vdW and 23% in r²SCAN+rVV10. For the face's state against the deepest, beside the enthalpy of segregation, in 15 cases (C, S, Si and H), rev-vdW-DF2 was off by a mean 0.29 eV (23% of their mean size), and by 56% in the changes between them, which missed our mark. The first figure is 25% in RPBE, 25% in BEEF-vdW and 30% in r²SCAN+rVV10. Those on a lattice site were off by 0.70 eV (50%) and 0.75 eV (79%), against measurements that we had marked beforehand as weak.", "In random samples, the differences between a case's states and tops moved by a mean 0.01 eV (1% of their mean size) and at most 0.10 eV, in 174 cases, with two more k-points each way in rev-vdW-DF2. Lone atoms' formation energies then moved by a mean 0.01 eV (1% of their mean size) and at most 0.14 eV, in 171 cases. The Bader charges' grid wasn't tested.", "Our DFT code, a second code with its own datasets, differed on the energies between states and tops by a mean 0.02 eV (1% of their mean size) and at most 0.14 eV, in 122 cases, and in r²SCAN+rVV10 by a mean 0.02 eV (1% of their mean size) and at most 0.15 eV, in 122 cases. It didn't repeat the formation energies.", "On lattice sites, a larger slab moved those differences in rev-vdW-DF2 by a mean 0.11 eV (13% of their mean size) and at most 0.53 eV, in 18 cases, and the formation energies by a mean 0.09 eV (5% of their mean size) and at most 0.59 eV, in 20 cases.", "Between the atoms, a larger slab moved those differences in rev-vdW-DF2 by a mean 0.08 eV (4% of their mean size) and at most 0.37 eV, in 9 cases, and the formation energies by a mean 0.05 eV (4% of their mean size) and at most 0.20 eV, in 9 cases.", "With three times the starts, on the same potential, 1 of 119 states and 1 of 15 tops were new or over 0.05 eV lower."], "sites": [{"site_under_the_outermost_atoms_Å": 0.0, "the_guest_lies": "in the site", "formation_energy_eV": {"rev-vdW-DF2": 1.16, "RPBE": 1.02, "BEEF-vdW": 1.01, "r²SCAN+rVV10": 1.5, "range": "0.49 eV, 42% of their mean size", "signs": "agree"}, "energy_over_that_at_5.8_Å_eV": {"rev-vdW-DF2": -1.09, "RPBE": -1.24, "BEEF-vdW": -1.39, "r²SCAN+rVV10": -1.0, "range": "0.39 eV, 33% of their mean size", "signs": "agree"}, "in_rev-vdW-DF2": {"move_off_the_site_Å": 0.41, "height_over_the_clean_face's_outermost_atoms_Å": 0.41, "nearest_neighbours_Å": {"Ru": [2.72, 2.72, 2.72, 2.72], "Al": [2.89, 2.89, 2.9, 2.9, 3.24]}, "bader_charge_e": -0.51, "largest_move_of_a_film_atom_Å": 0.13, "it_and_its_neighbours_Å": "Pd 0.00 0.00 0.41; Ru 0.00 2.09 -1.34; Ru 2.09 0.00 -1.34; Ru -2.09 0.00 -1.33; Ru 0.00 -2.09 -1.33; Al 2.03 2.03 0.05; Al -2.03 2.03 0.05; Al 2.03 -2.04 0.05; Al -2.04 -2.04 0.05; Al 0.00 0.00 -2.83"}}, {"site_under_the_outermost_atoms_Å": 2.8, "the_guest_lies": "in the site", "formation_energy_eV": {"rev-vdW-DF2": 1.99, "RPBE": 2.01, "BEEF-vdW": 2.13, "r²SCAN+rVV10": 2.27, "range": "0.28 eV, 13% of their mean size", "signs": "agree"}, "energy_over_that_at_5.8_Å_eV": {"rev-vdW-DF2": -0.27, "RPBE": -0.26, "BEEF-vdW": -0.27, "r²SCAN+rVV10": -0.24, "range": "0.03 eV, 12% of their mean size", "signs": "agree"}, "in_rev-vdW-DF2": {"move_off_the_site_Å": 0.02, "height_over_the_clean_face's_outermost_atoms_Å": -2.79, "nearest_neighbours_Å": {"Ru": [2.61, 2.61, 2.61, 2.61, 2.65, 2.65, 2.65, 2.65], "Al": [2.81, 2.97, 2.99, 2.99, 2.99, 2.99]}, "bader_charge_e": -0.36, "largest_move_of_a_film_atom_Å": 0.04, "it_and_its_neighbours_Å": "Pd 0.00 0.00 -2.79; Ru 0.00 2.13 -4.30; Ru 2.13 0.00 -4.30; Ru -2.13 0.00 -4.30; Ru 0.00 -2.13 -4.30; Ru 0.00 -2.13 -1.22; Ru -2.13 0.00 -1.22; Ru 2.13 0.00 -1.22; Ru 0.00 2.13 -1.22; Al 0.00 0.00 0.02; Al 0.00 0.00 -5.77; Al -2.11 -2.11 -2.80; Al 2.11 -2.11 -2.80; Al 2.11 2.11 -2.80; Al -2.11 2.11 -2.80"}}, {"site_under_the_outermost_atoms_Å": 5.8, "the_guest_lies": "in the site", "formation_energy_eV": {"rev-vdW-DF2": 2.25, "RPBE": 2.26, "BEEF-vdW": 2.4, "r²SCAN+rVV10": 2.5, "range": "0.25 eV, 11% of their mean size", "signs": "agree"}, "in_rev-vdW-DF2": {"move_off_the_site_Å": 0.02, "height_over_the_clean_face's_outermost_atoms_Å": -5.77, "nearest_neighbours_Å": {"Ru": [2.61, 2.61, 2.61, 2.61, 2.61, 2.61, 2.61, 2.61], "Al": [2.97, 3.0, 3.0, 3.0, 3.0, 3.01]}, "bader_charge_e": -0.31, "largest_move_of_a_film_atom_Å": 0.05, "it_and_its_neighbours_Å": "Pd 0.00 0.00 -5.77; Ru 2.12 0.00 -7.28; Ru 0.00 -2.12 -7.28; Ru 0.00 2.12 -7.28; Ru -2.13 0.00 -4.27; Ru -2.12 0.00 -7.28; Ru 0.00 2.13 -4.27; Ru 0.00 -2.13 -4.27; Ru 2.13 0.00 -4.27; Al 0.00 0.00 -2.80; Al 2.12 -2.12 -5.78; Al 2.12 2.12 -5.78; Al -2.12 2.12 -5.78; Al -2.12 -2.12 -5.78; Al 0.00 0.00 -8.78"}}], "run_times": ["rev-vdW-DF2 single points on a crystal at several volumes in VASP, 3 runs (1 to 2 atoms): 364 to 379 s each on 16 vCPUs (AMD EPYC).", "RPBE single points on a crystal at several volumes in VASP, 3 runs (1 to 2 atoms): 19 to 29 s each on 16 vCPUs (AMD EPYC).", "BEEF-vdW single points on a crystal at several volumes in VASP, 3 runs (1 to 2 atoms): 225 to 378 s each on 16 vCPUs (AMD EPYC, Intel Xeon).", "r²SCAN+rVV10 single points on a crystal at several volumes in VASP, 3 runs (1 to 2 atoms): 84 to 100 s each on 16 vCPUs (AMD EPYC).", "a search with the learned potential PET-MAD, 4 runs (72 atoms): 42 to 50 s each on 16 vCPUs (AMD EPYC).", "rev-vdW-DF2 relaxation of a slab in VASP, with the learned potential PET-MAD choosing the steps, 5 runs (72 atoms): 744 to 1,344 s each on 16 vCPUs (AMD EPYC, Intel Xeon).", "rev-vdW-DF2 single point on a slab in VASP, with Bader's charges by critic2, 4 runs (72 atoms): 530 to 734 s each on 16 vCPUs (AMD EPYC, Intel Xeon).", "RPBE, BEEF-vdW and r²SCAN+rVV10 single points on a slab in VASP, 4 runs (72 atoms): 2,595 to 4,020 s each on 16 vCPUs (AMD EPYC, Intel Xeon).", "rev-vdW-DF2 test for spin in VASP, 4 runs (72 atoms): 1,419 to 2,913 s each on 16 vCPUs (AMD EPYC, Intel Xeon)."]}